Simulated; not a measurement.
{"formula": "Ba3FeNb2O9", "space_group": "C2/m", "property": "dielectric response", "method": {"name": "r²SCAN+U (U = 2.5 eV on Fe) finite displacements for the vibrations and the Born charges, by forces and Berry phases, and HSE06 perturbation theory for the electronic permittivity, at 0 K, in its magnetic order and averaged over that order's domains", "program": "dft", "known_error": "In our tests of this method on magnetic insulators in which HSE06 gave a value, most of them with a U, the electronic permittivity was typically 5% from the measured one (12 crystals, whose mean errors reached 10%), and the static one typically 7% (15, many measured at room temperature, whose mean errors reached 21%)."}, "notes": ["The indices and the reflectance, at normal incidence, hold well below the gap and above the vibrations, and the polarisability is by Clausius and Mossotti's relation. A single permittivity is a mean over directions, and the single index and the reflectance follow from the mean electronic permittivity. The principal indices are listed lowest first, and the birefringence is their spread.", "Tensors have x along a and y in the plane of a and b, and a Born tensor is that of the atom at its site's listed position, with a row for each direction of the field. An element's sites are numbered in the structure's order.", "The listed frequencies are harmonic, at Γ and transverse, with each degenerate set given once. Stability away from Γ wasn't calculated.", "The remaining notes are on the crystal's structure and ground state.", "In our tests on oxides, the gap in r²SCAN with a U missed measured ones by 0.5 eV on average, and was about as often too wide as too narrow.", "r²SCAN+U can choose the wrong magnetic order, or give one to a crystal that really has none.", "With a U, an order of the d orbitals can distort a crystal far more than it really does."], "caution": "Some of these results are doubtful; see the notes after them.", "structure": {"cell": {"a": 10.094, "b": 5.762, "c": 7.151, "beta": 90.28}, "sites": [["Ba", "2a", 0, 0, 0], ["Ba", "4i", 0.3346, 0, 0.6649], ["Fe", "2c", 0, 0, 0.5], ["Nb", "4i", 0.3333, 0, 0.176], ["O", "2b", 0, 0.5, 0], ["O", "4e", 0.25, 0.25, 0], ["O", "4i", 0.1746, 0, 0.3222], ["O", "8j", 0.0858, 0.2569, 0.6774]], "relaxed_in": "r²SCAN+U (U = 2.5 eV on Fe)", "starting_structure": "a calculated one, made by putting other elements into a structure from the Materials Project or the Crystallography Open Database and relaxing it with the learned potential PET-OMat"}, "values": {"static_permittivity": 42.6, "electronic_permittivity": 4.68, "ionic_permittivity": 37.9, "refractive_index": 2.16, "principal_refractive_indices": [2.139, 2.173, 2.176], "birefringence": 0.037, "reflectance_below_the_gap": 0.135, "electronic_polarisability_Å3_per_formula_unit": 27.3, "static_permittivity_tensor": [[46.3, 0, 2.5], [0, 51.6, 0], [2.5, 0, 29.7]], "electronic_permittivity_tensor": [[4.71, 0, -0.05], [0, 4.72, 0], [-0.05, 0, 4.6]], "born_charges_e": [{"site": "Ba1", "mean": 2.74, "tensor": [[3.01, 0, -0.04], [0, 3.01, 0], [-0.01, 0, 2.21]]}, {"site": "Ba2", "mean": 2.8, "tensor": [[2.68, 0, -0.01], [0, 2.72, 0], [-0.01, 0, 3.01]]}, {"site": "Fe", "mean": 2.76, "tensor": [[2.57, 0, 0.26], [0, 2.87, 0], [0.24, 0, 2.82]]}, {"site": "Nb", "mean": 6.94, "tensor": [[7.1, 0, 0.04], [0, 7.16, 0], [0.04, 0, 6.57]]}, {"site": "O1", "mean": -3.06, "tensor": [[-4.25, 0, 1.7], [0, -1.95, 0], [1.53, 0, -2.98]]}, {"site": "O2", "mean": -3.06, "tensor": [[-2.47, 1.01, -0.84], [1.06, -3.71, 1.55], [-0.81, 1.36, -3.0]]}, {"site": "O3", "mean": -2.59, "tensor": [[-3.39, 0, 0.92], [0, -1.85, 0], [0.9, 0, -2.54]]}, {"site": "O4", "mean": -2.65, "tensor": [[-2.29, -0.67, -0.53], [-0.67, -3.14, -0.85], [-0.5, -0.84, -2.53]]}], "infrared_active_frequencies_cm-1": [96, 107, 109, 131, 133, 133, 147, 151, 152, 181, 186, 214, 227, 231, 250, 255, 263, 301, 399, 400, 421, 481, 487, 541, 585, 600, 784], "permittivity_that_each_adds": [1.05, 0.03, 0.1, 4.34, 6.27, 3.68, 2.77, 0.96, 0.03, 4.91, 6.29, 2.05, 0.29, 0.42, 0.72, 0.0, 0.77, 1.69, 0.0, 0.0, 0.0, 0.16, 0.19, 0.55, 0.31, 0.31, 0.0], "other_optical_frequencies_cm-1": [94, 98, 99, 153, 163, 171, 263, 272, 289, 339, 371, 388, 423, 565, 772], "highest_polar_longitudinal_frequency_cm-1": 785}, "ground_state": {"method": "r²SCAN+U", "program": "dft", "energy_above_hull_meV_per_atom": 0, "magnetic_order": "antiferromagnetic"}, "notes_on_the_results": {"notes": ["Those differ slightly, which adds to the error of any difference between the runs, and can by itself fail a check.", "Perturbation theory here doesn't take r²SCAN with spin, so the electronic permittivity is HSE06's, on the same structure. The field's k-mesh was a little too coarse. So HSE06's response is corrected by half of the change that PBEsol+U shows from that mesh to a converged one, since HSE06's electronic permittivity changed by about that share in our tests. Uncorrected, the mean electronic permittivity is 4.65.", "Of the 37.9 that the ions add to the mean permittivity, 6.29 comes from the vibration at 186 cm⁻¹ (kinetic energy 56% O, 23% Nb and 18% Fe), 6.27 from that at 133 cm⁻¹ (46% Ba and 42% O) and 4.91 from that at 181 cm⁻¹ (71% O, 15% Fe and 12% Nb). The lowest vibration that adds 0.1 or more is at 96 cm⁻¹ (94% Ba), and adds 1.05. The polar vibrations' mean frequency, weighted by what each adds and taken over inverse squares, is 156 cm⁻¹.", "The lowest optical vibration's kinetic energy is 89% Ba, and the highest one's 100% O.", "Where the gap without exact exchange is narrow or closed, as it is here, HSE06's electronic permittivity can be far off.", "The structure's symmetry forbids piezoelectricity.", "A comparison in PBEsol, with a U of 3.5 eV on Fe, on the crystal relaxed again, gave no result. One of its runs stopped before its end. That relaxation, and any run in PBEsol with phonons or Berry phases, count in this record's times, but not in its values.", "The remaining notes are on the crystal's structure and ground state.", "The crystal's structure is within 0.1 Å of space group P-3m1.", "The crystal's relaxation began in space group P-3m1 with 15 atoms in the primitive cell, and didn't keep that symmetry.", "The lowest calculated mixture of competing phases rests on the fitted energy of Fe, with which that metal's compounds are usually off by 0.1 eV for each of its atoms, and seldom by over 0.3. Alloys and other metal-rich compounds of Fe are left out in r²SCAN+U, and one of them might lower the mixture."]}, "run_times": {"this_property": ["r²SCAN+U finite-difference Γ-point phonons with their ground state (30 atoms, 36 k-points, spin-polarised): 36 min on 16 vCPUs (AMD EPYC).", "r²SCAN+U single point with Berry-phase polarisation, 46 runs (30 atoms, 60 k-points, spin-polarised): 25 s to 2.0 min each on 16 vCPUs (AMD EPYC), summing to 70 min.", "HSE06 single point (30 atoms, 12 k-points, spin-polarised): 14 min on 16 vCPUs (AMD EPYC).", "HSE06 DFPT permittivity and Born charges with their ground state (30 atoms, 12 k-points, spin-polarised): 26 min on 32 vCPUs (AMD EPYC).", "PBEsol+U single point, 3 runs (30 atoms, spin-polarised): from 13 s (24 k-points) to 24 s (90 k-points) on 16 vCPUs (AMD EPYC), summing to 51 s.", "PBEsol+U search for the lowest filling of the orbitals (30 atoms, 8 k-points, spin-polarised, light settings): 70 s on 4 vCPUs (AMD EPYC).", "PBEsol+U single point with band energies, 5 runs (30 atoms, spin-polarised): from 23 s (90 k-points, bands at 15 k-points) to 60 s (90 k-points, bands at 107 k-points) on 16 vCPUs (AMD EPYC), summing to 3.7 min.", "PBEsol+U DFPT permittivity and Born charges with their ground state (30 atoms, 12 k-points, spin-polarised): 2.8 min on 16 vCPUs (AMD EPYC).", "PBEsol+U DFPT permittivity and Born charges with their ground state (30 atoms, 36 k-points, further k-points of its own for the field's response, spin-polarised): 6.7 min on 16 vCPUs (AMD EPYC).", "PBEsol+U relaxation, 2 runs (30 atoms, spin-polarised): 41 s (96 k-points, 2 steps) and 2.0 min (24 k-points, 20 steps) on 16 vCPUs (AMD EPYC).", "PBEsol+U DFPT Γ-point phonons, permittivity and Born charges with their ground state, unfinished (30 atoms, 60 k-points, spin-polarised): 3.3 h on 16 vCPUs (AMD EPYC).", "Together these used 104 vCPU-hours."]}}